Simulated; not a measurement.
{"formula": "AgInO2", "space_group": "R-3m", "property": "point defect", "of": {"defect": "N on O's site"}, "method": {"name": "HSE06 supercell at one k-point, with the atoms held where r²SCAN left them after a search in PBEsol, and corrected for its size", "program": "VASP 6.6.1, with our DFT code for the band gap and the permittivities, and pydefect 0.10.1 for the correction", "known_error": "Only two deep acceptors' levels were checked, which were 0.06 and 0.13 eV deeper than measured; it binds localised holes less deeply than our study in r²SCAN, by up to 2 eV in the widest gaps."}, "notes": ["Charges from +1 to −1 were calculated, in a supercell of 64 atoms whose images lie 9.9 Å apart. There, at one k-point, VASP relaxed six defect structures with PBEsol, and then, with r²SCAN, the best at each charge that the defect held. A relaxation stops, often at its first step in the second functional, once it is predicted to gain under 4 meV more in the first or 8 meV in the second, and that gain is counted. One that runs out of steps may have up to 50 meV left. The size correction (after Kumagai and Oba) uses a static permittivity of 7.4 to 9.0 by axis.", "Only the nearest neighbours are listed, so longer bonds may be left out.", "The remaining notes are on the crystal's structure and ground state.", "r²SCAN puts Cu's and Ag's filled d levels too high, so such a compound's gap is typically 0.8 to 1.5 eV too narrow, and can close."], "values": {"host_band_gap_eV": 1.62, "stable_charges": [0, -1], "further_charges_may_be_stable": true, "transition_levels": [{"charges": "0/-1", "above_valence_band_eV": 0.84, "below_conduction_band_eV": 0.78}]}, "structure": {"cell": {"a": 3.284, "c": 18.951}, "sites": [["Ag", "3a", 0, 0, 0], ["In", "3b", 0, 0, 0.5], ["O", "6c", 0, 0, 0.11]], "relaxed_in": "r²SCAN", "starting_structure": "a measured one from the Crystallography Open Database"}, "ground_state": {"method": "r²SCAN", "program": "our DFT code", "energy_above_hull_meV_per_atom": 0, "magnetic_order": "none"}, "notes_on_the_results": {"notes": ["VASP then ran HSE06 on three of the defect's structures and on the perfect cell, with the atoms held. Those are the states that were stable in r²SCAN or might become so, and the hybrid hasn't tested any other charge. The valence-band top is the perfect cell's highest level, moved by r²SCAN's step from its k-point to the true top, and the gap of 1.6 eV is HSE06's by our DFT code.", "As the Fermi level rises through the gap, the defect's charge goes from 0 to −1. (0/−1) lies 0.84 eV above the valence-band top and 0.78 eV below the conduction-band bottom. No positive state was found to be stable in the gap (but no starting structure put a second hole into the first one's distortion).", "Counting from the valence-band top, the study from r²SCAN's energies, in the same gap, has (0/−1) at 0.74 eV.", "At a charge of −1, it has 1 Ag at 2.02 Å and 3 In at 2.15 Å, where O had 1 Ag at 2.08 Å and 3 In at 2.18 Å. At a charge of 0, with one unpaired electron and 58% of the atoms' spin on one N, it has 1 Ag at 1.99 Å and 3 In at 2.17 to 2.24 Å, where O had 1 Ag at 2.08 Å and 3 In at 2.18 Å.", "The study in r²SCAN traps a hole 0.74 eV from the valence-band top, at a charge of 0. Methods can differ by half an eV or more on such a carrier, even on one structure."]}, "run_times": {"this_property": ["Our DFT code, r²SCAN single point (4 atoms, 196 k-points): 3 s on 4 vCPUs (AMD EPYC).", "Our DFT code, HSE06 single point with band energies (4 atoms, 256 k-points, bands at 3 k-points): 82 s on 16 vCPUs (Intel Xeon).", "Our DFT code, r²SCAN single point with band energies (4 atoms, 432 k-points, bands at 4 k-points): 4 s on 4 vCPUs (Intel Xeon).", "Our DFT code, r²SCAN DFPT Γ-point phonons, permittivity and Born charges with their ground state (4 atoms, 256 k-points, 256-point k-mesh for the field's response in a reduced basis): 5.4 min on 4 vCPUs (Intel Xeon).", "pydefect, finite-size charge corrections, 10 runs: 2 to 3 s each on 4 vCPUs (AMD EPYC), summing to 24 s.", "Its runs, timed or not, include those on the perfect crystal, and the semilocal search for the defect's structures."]}}